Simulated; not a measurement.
{"material": "amorphous Al₉₁Mg₉ oxide", "nominal_atomic_percent": {"Al": 37.07, "Mg": 3.67, "O": 59.27}, "how_its_cells_were_made": "The learned potential PET-MAD-S 1.6 cooled 6 melts of about 102 atoms (starting temperature 2900 to 3300 K) at 63 to 73 K/ps, with its pressure corrected to DFT's, to 45% of their starting temperature, and then to 300 K in a few ps. VASP, in r²SCAN+rVV10 without spin, then relaxed each glass's atoms and volume at 0 K. Springs kept the hot anions from pairing. So fast a quench leaves more disorder than a real glass has, and the composition may really crystallise or unmix.", "cell": "Number 5 of 6. One cell's values scatter about the glass's.", "atoms_in_the_cell": {"Al": 38, "Mg": 4, "O": 61}, "structure": {"method": "A learned potential's quench, last relaxed in r²SCAN+rVV10 by our DFT code.", "cubic_cell_side_angstrom": 10.351, "positions_angstrom": {"Al": [[0.89, 7.86, 0.05], [5.75, 5.25, 0.2], [8.39, 3.88, 5.91], [2.69, 5.43, 1.56], [9.6, 9.89, 5.97], [3.58, 1.27, 0.47], [3.23, 9.02, 9.85], [0.14, 4.55, 2.34], [10.08, 7.76, 2.51], [5.28, 2.01, 3.05], [5.42, 5.49, 5.97], [8.51, 9.49, 9.1], [2.11, 5.87, 8.78], [2.17, 2.36, 3.08], [6.15, 2.33, 0.23], [0.03, 1.16, 8.64], [4.75, 6.93, 8.34], [0.32, 0.53, 1.18], [2.02, 9.48, 2.75], [7.47, 4.08, 2.8], [3.24, 4.19, 4.66], [3.77, 9.06, 5.32], [8.28, 3.4, 9.09], [4.71, 6.35, 2.95], [9.53, 1.89, 3.59], [3.17, 0.87, 7.71], [0.42, 5.12, 6.19], [5.42, 2.84, 6.07], [1.96, 8.32, 7.08], [4.08, 3.69, 8.44], [7.07, 7.16, 2.25], [1.22, 3.26, 10.0], [8.62, 5.77, 0.32], [9.21, 6.41, 7.81], [1.8, 6.89, 4.17], [5.98, 9.73, 9.76], [7.42, 1.25, 7.64], [6.56, 10.3, 5.01]], "Mg": [[7.75, 10.03, 1.99], [0.98, 2.05, 5.9], [6.96, 8.39, 6.8], [4.75, 9.66, 2.37]], "O": [[6.87, 3.97, 10.13], [4.79, 5.33, 9.08], [3.43, 9.72, 3.77], [8.79, 5.18, 9.04], [6.22, 0.44, 3.33], [6.62, 4.25, 5.88], [4.87, 2.94, 4.42], [1.18, 4.48, 0.89], [7.49, 9.29, 0.2], [8.52, 7.94, 8.2], [6.42, 2.85, 2.0], [8.39, 8.2, 2.65], [8.01, 9.42, 5.46], [0.36, 8.75, 6.59], [9.16, 0.98, 2.1], [7.02, 6.47, 0.58], [2.91, 6.79, 2.76], [3.15, 9.54, 1.17], [1.36, 0.76, 2.65], [0.67, 9.01, 1.4], [9.09, 0.42, 7.6], [5.47, 0.58, 0.65], [2.68, 7.72, 5.49], [4.39, 2.12, 7.46], [9.99, 2.77, 9.36], [2.2, 6.61, 0.08], [5.53, 7.89, 2.55], [1.66, 8.69, 9.05], [0.3, 6.13, 3.08], [5.47, 9.08, 5.55], [3.09, 6.99, 7.86], [4.51, 5.42, 1.4], [1.78, 5.33, 5.16], [6.77, 9.93, 8.18], [3.75, 1.73, 2.22], [1.7, 1.67, 0.27], [6.52, 1.38, 6.07], [0.65, 6.06, 7.78], [0.41, 3.02, 3.07], [10.18, 3.52, 6.13], [4.23, 4.34, 6.67], [9.01, 5.68, 6.2], [8.31, 3.19, 4.11], [4.45, 5.64, 4.53], [4.45, 2.77, 10.04], [2.34, 4.1, 8.85], [6.7, 5.63, 3.08], [0.9, 8.41, 3.71], [10.0, 0.93, 4.99], [5.87, 6.81, 7.04], [9.93, 0.02, 9.9], [8.02, 2.95, 7.42], [9.82, 7.0, 0.59], [7.39, 1.72, 9.43], [3.11, 9.75, 6.82], [1.48, 1.41, 7.7], [2.44, 2.56, 4.85], [4.85, 8.31, 9.49], [2.73, 4.14, 2.87], [8.82, 4.59, 1.67], [3.63, 0.29, 9.28]]}}, "density": {"method": "The volume that VASP's r²SCAN+rVV10 gave after the learned potential's quench.", "known_error": "It was 4% from the measured density (root mean square) in 45 oxide glasses and dense films.", "g_per_cm3": 3.14}, "thermal_conductivity": {"method": "Calculated by the harmonic theory of Allen and Feldman, in r²SCAN+rVV10 without spin, by our plane-wave PAW DFT code. That relaxed the cell's atoms again at its volume, to 0.003 eV/Å, and found its force constants by perturbation theory, at 500 eV and Γ. They were interpolated to 4×4×4 wavevectors, with the long-ranged forces of the Born charges. A mode's diffusivity sums its couplings to the others by the heat flux, and we gave that sum's delta function a Gaussian's standard deviation of 1.5 meV, which is four spacings of the lower half of the modes. The modes have Bose–Einstein statistics, and the structure is frozen at every temperature. Anharmonicity, the long free paths of sound waves, any electrons' heat and a film's interfaces are left out.", "known_error": "It usually reads low, and it failed its check on films. For about 55 bulk oxide glasses at room temperature, it gave a median 0.8 of the measured value, and 0.65 to 1.1 for eight in ten. About a quarter of those were measured as diffusivities, which we multiplied by our own heat capacities. For 19 oxide and nitride films the median was 0.8 too, but that range was 0.5 to 1.6, and it predicted the changes between one laboratory's films no better than assuming none. In–Zn and In–Ga–Zn oxides read 0.45 to 0.75, and no oxide of Hf or Zr could be checked. Other temperatures are nearly unchecked, and the cold values can be much lower still, as Si₃N₄'s was at 100 K.", "cautions": ["Some of these results are doubtful; see the notes after them."], "at_300_k_w_per_m_k": 1.57, "along_x_y_and_z_at_300_k_w_per_m_k": [1.71, 1.52, 1.48], "by_temperature_w_per_m_k": {"100 K": 0.596, "150 K": 0.953, "200 K": 1.23, "250 K": 1.42, "300 K": 1.57, "400 K": 1.76, "500 K": 1.86, "600 K": 1.93}, "notes_on_the_results": {"cautions": ["In this cell, halving or doubling the Gaussian changes the value at 100 K by 12%."]}}, "dielectric_response": {"method": "Perturbation theory in r²SCAN+rVV10 by our DFT code, on a shifted 2×2×2 mesh, with the ions' part from the harmonic modes at Γ. One soft mode can dominate that part in a cell.", "known_error": "These weren't themselves checked against measurements. In 356 oxide cells both constants were a median 2% above those of a method in VASP, whose static constant erred by about 25% against measured oxides. That one was 1.6 to 1.8 times too high for five of nine films with much La or Zr, and only 0.4 to 0.6 of the four highest measured constants, those of Nb₂O₅, SrTa₂O₆, LaLuO₃ and a bismuth borate.", "electronic_dielectric_constant": 2.82, "static_dielectric_constant": 7.74, "mean_born_charges_e": {"Al": 2.73, "Mg": 2.01, "O": -1.83}}, "run_times": ["r²SCAN+rVV10 relaxation, perturbation theory with a field and Allen–Feldman sums in our DFT code (103 atoms): 269 s on 16 vCPUs (AMD EPYC)."]}